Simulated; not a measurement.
{"formula": "SiO2", "space_group": "P3_221", "property": "point defect", "of": {"defect": "O vacancy"}, "method": {"name": "DD-RSH-CAM supercell at one k-point, with the atoms relaxed from where r²SCAN left them after a search in PBEsol, and corrected for its size, with r²SCAN's changes of energy in a larger supercell of 162 atoms", "program": "VASP 6.6.1, with our DFT code for the band gap and the permittivities, and pydefect 0.10.1 for the correction", "known_error": "Seven anion vacancies' levels were 0.2 eV from measured ones on average; those tests had no larger supercell and no relaxation in the hybrid."}, "notes": ["Charges from +2 to 0 were calculated, in a supercell of 72 atoms whose images lie 9.8 Å apart. There, at one mean-value k-point, away from Γ, VASP relaxed eight defect structures with PBEsol, and then, with r²SCAN, the best at each charge that the defect held. A relaxation stops, often at its first step in the second functional, once it is predicted to gain under 4 meV more in the first or 8 meV in the second, and that gain is counted. One that runs out of steps may have up to 50 meV left. The size correction (after Kumagai and Oba) uses a static permittivity of 4.4 to 4.6 by axis.", "Only the nearest neighbours are listed, so longer bonds may be left out.", "In our tests on nine oxides of Zn, Cd or main-group metals, DD-RSH-CAM's gap was always wider than the measured one, by 0.7 eV on average. So this gap may be too wide, and levels may lie nearer one edge or both than is given.", "The remaining notes are on the crystal's structure and ground state.", "The gap in r²SCAN is typically 20 to 30% too narrow, by our tests."], "caution": "Some of these results are doubtful; see the notes after them.", "values": {"host_band_gap_eV": 10.94, "stable_charges": [2, 0], "further_charges_may_be_stable": true, "transition_levels": [{"charges": "+2/0", "above_valence_band_eV": 4.55, "below_conduction_band_eV": 6.39}]}, "structure": {"cell": {"a": 4.923, "c": 5.418}, "sites": [["Si", "3a", 0.4693, 0, "2/3"], ["O", "6c", 0.1448, 0.7315, 0.5483]], "relaxed_in": "r²SCAN", "starting_structure": "a measured one from the Crystallography Open Database"}, "ground_state": {"method": "r²SCAN", "program": "our DFT code", "energy_above_hull_meV_per_atom": 0, "magnetic_order": "none"}, "notes_on_the_results": {"notes": ["VASP then relaxed the perfect cell and three of the defect's structures in DD-RSH-CAM, on the same lattice. The perfect cell's atoms moved by up to 0.12 Å, which gained 1.12 eV, and the defect's structures were given the same moves beforehand. The valence-band top is the perfect cell's highest level, moved by r²SCAN's step from its k-point to the true top. The gap of 10.94 eV is DD-RSH-CAM's by our DFT code on r²SCAN's structure, plus the 0.09 eV by which relaxing widened it at the cell's k-point. DD-RSH-CAM's share of exact exchange falls from 100% at short range to 42% at long range, which is the inverse of the crystal's electronic permittivity, and is half way between at 0.3 Å.", "With r²SCAN, VASP also relaxed the states that are stable or nearly so in a larger supercell, of 162 atoms whose images lie 13.8 Å apart, and corrected them likewise. That changed their energies by +0.12 eV at +2, +0.06 eV at +1 and −0.08 eV at 0. DD-RSH-CAM wasn't run in that cell, and its energies at those charges are given the same changes. A still larger cell might move a level by up to as much again, either way.", "As the Fermi level rises through the gap, the defect's charge goes from +2 to 0. (+2/0) lies 4.55 eV above the valence-band top and 6.39 eV below the conduction-band bottom. It takes more than one electron at once (negative U), and there the charge +1 lies 0.77 eV higher. No negative state was found to be stable in the gap.", "Counting from the valence-band top, the study from r²SCAN's energies, in HSE06's gap of 7.8 eV, has (+2/0) at 2.42 eV. That puts (+2/0) 5.36 eV below HSE06's conduction-band bottom.", "At a charge of +2, one Si atom nearby moves 1.4 Å away from the site, and then has 4 O at 1.56 to 1.79 Å. At a charge of 0, its 2 nearest Si (at first 1.59 Å away) move about 0.3 Å inwards.", "The defect's own relaxation in DD-RSH-CAM gained 0.38 eV at +2, 0.31 eV at +1 and 0.05 eV at 0.", "No run was made at a negative charge, since the search stops where PBEsol shows no level of the defect's own for more electrons, so such a state isn't ruled out."]}, "run_times": {"this_property": ["Our DFT code, r²SCAN DFPT permittivity and Born charges with their ground state (9 atoms, 5×5×5 k-mesh, 5×5×5 k-mesh for the density and further k-points of its own for the field's response): 7 s on 4 vCPUs (AMD EPYC 9R45).", "Our DFT code, RPA@r²SCAN dielectric matrix at one q-point with its ground state (9 atoms, 9 k-points, 1,021 empty bands, 150 eV screening cutoff): 10 s on 16 vCPUs (AMD EPYC).", "Our DFT code, DD-RSH-CAM single point (9 atoms, 4×4×4 k-mesh): 12 s on 16 vCPUs (AMD EPYC).", "Our DFT code, DD-RSH-CAM's screened stand-in single point with band energies (9 atoms, 4×4×4 k-mesh, bands at 3 k-points): 17 s on 16 vCPUs (AMD EPYC).", "Our DFT code, r²SCAN single point (9 atoms, 5×5×5 k-mesh): 3 s on 4 vCPUs (AMD EPYC).", "Our DFT code, HSE06 single point with band energies (9 atoms, 4×4×4 k-mesh, bands at 3 k-points): 11 s on 16 vCPUs (AMD EPYC).", "Our DFT code, r²SCAN single point with band energies (9 atoms, 180 k-points, bands at 4 k-points): 4 s on 4 vCPUs (AMD EPYC).", "Our DFT code, r²SCAN DFPT Γ-point phonons, permittivity and Born charges with their ground state (9 atoms, 5×5×5 k-mesh, 5×5×5 k-mesh for the density and further k-points of its own for the field's response): 11 s on 16 vCPUs (AMD EPYC).", "pydefect, finite-size charge corrections, 10 runs: 2 to 3 s each on 4 vCPUs, summing to 24 s.", "Its runs, timed or not, include those on the perfect crystal, and the semilocal search for the defect's structures."]}}